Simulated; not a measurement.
{"formula": "Sc4P3S", "space_group": "Cmmm", "property": "electric field gradients and quadrupole couplings", "method": {"name": "r²SCAN", "program": "dft", "known_error": "In our tests on 74 crystals, 83 quadrupole couplings of various elements lay typically 10% from the measured ones, and within 25% four times in five, though small ones can be far off."}, "notes": ["The gradients are for atoms at rest. Vzz is the tensor's principal value of largest size. A coupling is the size of eQVzz/h, for the isotope's tabulated quadrupole moment Q (Stone, IAEA, INDC(NDS)-0833, 2021). A site's number counts its element's sites in the structure's order."], "caution": "Some of these results are doubtful; see the notes after them.", "values": {"sites": {"Sc1": {"Vzz_1e21_V_per_m2": -1.5, "asymmetry": 0.12, "Vzz_axis": "along b (towards a neighbouring P)", "isotope": "45Sc", "quadrupole_coupling_size_MHz": 7.96, "highest_NQR_line_MHz": 1.7}, "Sc2": {"Vzz_1e21_V_per_m2": 1.44, "asymmetry": 0.0, "Vzz_axis": "along b (along its bonds to P and S)", "isotope": "45Sc", "quadrupole_coupling_size_MHz": 7.65, "highest_NQR_line_MHz": 1.64}, "P1": {"Vzz_1e21_V_per_m2": 0.13, "asymmetry": 0.82}, "P2": {"Vzz_1e21_V_per_m2": 0.17, "asymmetry": 0.22}, "S": {"Vzz_1e21_V_per_m2": -0.45, "asymmetry": 0.91, "isotope": "33S", "quadrupole_coupling_size_MHz": 0.763, "highest_NQR_line_MHz": 0.431}}}, "structure": {"cell": {"a": 7.488, "b": 10.579, "c": 3.741}, "sites": [["Sc", "4g", 0.2553, 0, 0], ["Sc", "4j", 0, 0.252, 0.5], ["P", "2c", 0.5, 0, 0.5], ["P", "4e", 0.25, 0.25, 0], ["S", "2d", 0, 0, 0.5]], "relaxed_in": "r²SCAN", "starting_structure": "a calculated one from the Alexandria database"}, "ground_state": {"method": "r²SCAN", "program": "dft", "energy_above_hull_meV_per_atom": 2, "magnetic_order": "none"}, "notes_on_the_results": {"notes": ["At P1, P2 and S, a coarser mesh of k-points may change the gradient by up to a quarter, or by 0.04 × 10²¹ V/m² where it is small.", "Where the asymmetry is near 1, Vzz's sign and axis say little."]}, "run_times": {"this_property": ["r²SCAN single point with electric field gradients, 2 runs (8 atoms): 9 s (1,296 k-points) and 15 s (2,662 k-points) on 16 vCPUs (AMD EPYC)."]}}